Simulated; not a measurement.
{"formula": "AgSb2TeSe3", "space_group": "R-3m", "property": "relaxed structure and formation energy", "method": {"name": "r²SCAN+rVV10", "program": "dft"}, "notes": ["A learned potential took the relaxation's first steps, and DFT finished it. No distortion of lower symmetry was looked for, except any that an order of spins or orbitals brings, so the crystal may be unstable against one.", "The values with spin–orbit coupling rest on a further run, with no atom moved. All the others leave it out.", "The hull is built from a list of measured and predicted phases of these elements, in the same method. Most of those were relaxed by a learned potential and then loosely by DFT, which in a few left the potential's cell as it was.", "In our tests the cohesive energies of 22 transition metals missed by 0.4 eV per atom on average, and a compound carries its elements' errors in proportion.", "The states at the Fermi level are averaged over about 0.1 eV.", "A label such as Sb1 counts that element's sites, in the structure's order.", "Our list of phases has no other structure of this formula, so none was compared."], "values": {"formation_energy_eV_per_atom": -0.146, "energy_above_hull_meV_per_atom": 78, "cohesive_energy_eV_per_atom": 2.91, "band_gap_eV": 0.0, "states_at_fermi_level_per_eV_per_atom": 0.43, "unenhanced_sommerfeld_coefficient_mJ_per_K2_per_mol_of_atoms": 1.01, "density_g_per_cm3": 5.94, "volume_Å3_per_atom": 28.58, "magnetic_order": "none", "formation_energy_with_spin_orbit_eV_per_atom": -0.139, "band_gap_with_spin_orbit_eV": 0.0, "states_at_fermi_level_with_spin_orbit_per_eV_per_atom": 0.4, "dimensions_of_bonding": 3, "is_polar": false, "nearest_neighbours_Å": {"Ag–Se": 2.56, "Ag–Te": 2.8, "Sb–Se": 2.82}, "neighbours": {"Ag": "3 Se at 2.56 Å and 1 Te at 2.80 Å [AgSe₃Te tetrahedron, angles 102 to 116°]", "Sb1": "6 Se at 2.88 Å [SbSe₆ octahedron, angles 85 to 95°]", "Sb2": "4 Se at 2.82 Å and 2 Te at 3.02 Å [SbSe₄Te₂ octahedron]", "Te": "1 Ag at 2.80 Å and 3 Sb at 3.02 Å", "Se": "1 Ag at 2.56 Å and 3 Sb (2 at 2.82 and 1 at 2.88 Å)"}, "lowest_mixture_of_other_formulas": [{"formula": "Sb2Se3", "space_group": "Pnma", "share_of_atoms": 0.714, "formation_energy_eV_per_atom": -0.289, "structure_is_from": "the Materials Project"}, {"formula": "Ag2Te", "space_group": "P2_1/c", "share_of_atoms": 0.214, "formation_energy_eV_per_atom": -0.081, "structure_is_from": "the Materials Project"}, {"formula": "Te", "share_of_atoms": 0.071}], "energy_above_that_mixture_meV_per_atom": 78}, "structure": {"cell": {"a": 8.225, "c": 20.486}, "sites": [["Ag", "6c", 0, 0, 0.3946], ["Sb", "3a", 0, 0, 0], ["Sb", "9d", 0.5, 0, 0.5], ["Te", "6c", 0, 0, 0.2577], ["Se", "18h", 0.1578, 0.8422, 0.0876]], "relaxed_in": "r²SCAN+rVV10", "before_relaxation": {"source": "a calculated one from the Alexandria database", "space_group": "R-3m", "cell": {"a": 8.319, "c": 20.869}, "sites": [["Ag", "6c", 0, 0, 0.393], ["Sb", "3a", 0, 0, 0], ["Sb", "9d", 0.5, 0, 0.5], ["Te", "6c", 0, 0, 0.2567], ["Se", "18h", 0.157, 0.843, 0.0875]]}}, "notes_on_the_results": {"notes": ["Through its 1 Te and 3 Se, Ag shares corners with 12 Sb. Through its 6 Se, Sb1 shares edges with 6 Sb, and corners with 6 Ag. Through its 2 Te and 4 Se, Sb2 shares edges with 6 Sb, and corners with 6 Ag.", "The formation energy is relative to fcc Ag, rhombohedral Sb, trigonal Te and trigonal Se.", "No lower state came from starting with parallel or opposed spins."], "on_the_method": {"known_error": "On compounds with a large volume per atom in our tests, it missed measured formation enthalpies by 0.06 eV per atom and volumes by 1.7% on average. Its competing phases and elements may have used any of our builds. Put on one zero, their energies agreed within 0.13 meV per atom in nine of ten, but about one magnetic run in fifty ended in another state."}}, "run_times": {"relaxation_and_ground_state": ["The learned potential PET-MAD, first guess at the structure, which DFT may not use (14 atoms): 13 s on 4 vCPUs (AMD EPYC).", "r²SCAN+rVV10 single point, 3 runs (14 atoms): from 13 s (108 k-points, light settings) to 20 s (3×3×3 k-mesh, spin-polarised) on 4 vCPUs (AMD EPYC), summing to 48 s.", "r²SCAN+rVV10 single point, 8 runs: from 8 s (14 atoms, 108 k-points, spin-polarised, light settings) to 32 s (28 atoms, 54 k-points, spin-polarised, light settings) on 16 vCPUs (AMD EPYC), summing to 1.9 min.", "r²SCAN+rVV10 relaxation (14 atoms, 98 k-points, 5 steps): 14 s on 16 vCPUs (AMD EPYC).", "r²SCAN+rVV10 single point with band energies (14 atoms, 5×5×5 k-mesh, bands at 65 k-points): 17 s on 16 vCPUs (AMD EPYC).", "r²SCAN+rVV10 single point with density of states (14 atoms, 4×4×4 k-mesh, 8×8×8 k-mesh for the density of states): 13 s on 16 vCPUs (AMD EPYC).", "r²SCAN+rVV10+SOC single point with density of states (14 atoms, 4×4×4 k-mesh, 8×8×8 k-mesh for the density of states): 37 s on 16 vCPUs (AMD EPYC).", "Together these used 56 vCPU-minutes."]}}